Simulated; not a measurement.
{"formula": "La2Rh2Pd", "space_group": "Immm", "property": "relaxed structure and formation energy", "method": {"name": "r²SCAN", "program": "dft", "known_error": "On alloys and other crystals with few anions or none in our tests, it missed measured formation enthalpies by 0.05 eV per atom and volumes by 1.5% on average. Its competing phases and elements may have used any of our builds. Put on one zero, their energies agreed within 0.13 meV per atom in nine of ten, but about one magnetic run in fifty ended in another state."}, "notes": ["A learned potential took the relaxation's first steps, and DFT finished it. No distortion of lower symmetry was looked for, except any that an order of spins or orbitals brings, so the crystal may be unstable against one.", "The hull is built from a list of measured and predicted phases of these elements, in the same method. Most of those were relaxed by a learned potential and then loosely by DFT, which in a few left the potential's cell as it was.", "In our tests the cohesive energies of 22 transition metals missed by 0.4 eV per atom on average, and a compound carries its elements' errors in proportion.", "The states at the Fermi level are averaged over about 0.1 eV.", "The formation energy is relative to double hcp La, fcc Rh and fcc Pd (ferromagnetic in r²SCAN, unlike the real metal; the moments lower that metal by about 10 meV per Pd atom).", "Our list of phases has no other structure of this formula, so none was compared."], "values": {"formation_energy_eV_per_atom": -0.765, "energy_above_hull_meV_per_atom": 39, "cohesive_energy_eV_per_atom": 5.33, "band_gap_eV": 0.0, "states_at_fermi_level_per_eV_per_atom": 0.34, "unenhanced_sommerfeld_coefficient_mJ_per_K2_per_mol_of_atoms": 0.81, "density_g_per_cm3": 9.07, "volume_Å3_per_atom": 21.6, "magnetic_order": "none", "dimensions_of_bonding": 3, "is_polar": false, "nearest_neighbours_Å": {"Rh–Pd": 2.75, "La–Rh": 2.82}, "neighbours": {"La": "6 Rh (2 at 2.82 and 4 at 3.18 Å, the nearest two 63° apart), 4 Pd (2 at 3.31 and 2 at 3.34 Å) and 5 La (1 at 3.38 and 4 at 3.74 Å)", "Rh": "2 Pd at 2.75 Å, 2 Rh at 2.75 and 2.94 Å and 6 La (2 at 2.82 and 4 at 3.18 Å)", "Pd": "4 Rh at 2.75 Å and 8 La (4 at 3.31 and 4 at 3.34 Å) [distorted icosahedron]"}, "lowest_mixture_of_other_formulas": [{"formula": "LaRh2", "space_group": "Fd-3m", "share_of_atoms": 0.36, "formation_energy_eV_per_atom": -0.731, "structure_is_from": "the Materials Project"}, {"formula": "La3Pd5", "space_group": "Fdd2", "share_of_atoms": 0.32, "formation_energy_eV_per_atom": -0.879, "structure_is_by_analogy": true}, {"formula": "LaRh", "space_group": "P6_3/mmc", "share_of_atoms": 0.32, "formation_energy_eV_per_atom": -0.812, "structure_is_from": "Alexandria"}], "energy_above_that_mixture_meV_per_atom": 39}, "structure": {"cell": {"a": 4.634, "b": 5.699, "c": 8.18}, "sites": [["La", "4i", 0, 0, 0.2935], ["Rh", "4g", 0, 0.2584, 0], ["Pd", "2b", 0, 0.5, 0.5]], "relaxed_in": "r²SCAN", "before_relaxation": {"source": "a calculated one from the Alexandria database", "space_group": "Immm", "cell": {"a": 4.638, "b": 5.745, "c": 8.241}, "sites": [["La", "4i", 0, 0, 0.2941], ["Rh", "4g", 0, 0.2597, 0], ["Pd", "2b", 0, 0.5, 0.5]]}}, "notes_on_the_results": {"notes": ["No lower state came from starting with parallel spins."]}, "run_times": {"relaxation_and_ground_state": ["The learned potential PET-MAD, first guess at the structure, which DFT may not use (5 atoms): 11 s on 4 vCPUs (AMD EPYC).", "r²SCAN single point, 5 runs (5 atoms): from 5 s (360 k-points, light settings) to 20 s (864 k-points) on 4 vCPUs (AMD EPYC), summing to 55 s.", "r²SCAN relaxation (5 atoms, 384 k-points, 6 steps): 22 s on 4 vCPUs (AMD EPYC).", "r²SCAN single point with band energies (5 atoms, 576 k-points, bands at 322 k-points): 12 s on 4 vCPUs (AMD EPYC).", "Together these used 6.7 vCPU-minutes."]}}